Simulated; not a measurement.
{"material": "monolayer SnSe on Tl(0001)", "family": "contacts to monolayer semiconductors", "design": {"channel": "SnSe", "contact": "Tl", "face": null}, "system": "monolayer SnSe on Tl(0001)", "channel": "SnSe", "contact": "Tl", "contact_structure": "hcp", "contact_face": "(0001)", "method": "One unstrained sheet on a slab of the contact, relaxed in r²SCAN+rVV10 by our DFT code, with 0.1 eV of Gaussian smearing, from a structure that the learned potential PET-MAD had chosen and relaxed. The free sheet's HSE06 band edges, with spin–orbit shifts from r²SCAN in VASP, are placed by the electrostatic potential at the sheet's innermost atoms. The values are the cells' weighted mean.", "check_against_measurements": {"summary": "Against published spectra of 18 monolayers on clean conductors (such as those of Bruix et al.), hole barriers were 0.20 eV off (root mean square, and 0.64 at worst), and the change from one channel to another 0.13 eV off, while three monolayer transistors' electron barriers (Xing et al. and Liu et al.) were 0.16 to 0.63 eV under the calculated ones. The change from one contact to another is much less sure: in those spectra it was 0.23 eV off, no better than predicting no change (0.20), and in devices, mostly of thicker flakes that were calculated as one sheet, it was 0.34 eV off against 0.42, a gain that rests on one laboratory's series, with only 5 of 14 large calculated changes measured at half their size or more. One more measured contact gave no result, as its relaxation didn't settle. A later comparison, with one spectrum each of MoSSe, WSSe, PtTe₂, phosphorene, arsenene and PbI₂ (such as that of Sakano et al.), was worse: their hole barriers were 0.38 eV off (0.73 for phosphorene), and a change of channel 0.41 eV, against 0.73 for predicting none. Beyond those, only the dichalcogenides of Mo and W, PtSe₂, InSe and GaSe were compared. The other properties, the metallic compounds and most of the other contacts weren't.", "properties": {"electron barrier": {"bar": "missed, with an error of 0.23 eV in a change of contact in spectra, against 0.20 for predicting no change, though it met the bar in devices and, over all the spectra, for a change of channel", "least_change_taken_as_resolved": "0.45 eV"}, "hole barrier": {"bar": "missed, with an error of 0.23 eV in a change of contact in spectra, against 0.20 for predicting no change, though it met the bar in devices and, over all the spectra, for a change of channel", "least_change_taken_as_resolved": "0.45 eV"}}, "failed": {"a barrier's change between two contacts, against spectra": "an error in a change of 0.23 eV, against a bar of 0.40 and 0.20 for predicting no change, though it beat that against devices"}}, "limits": "This is an ideal, clean and static contact to an undoped sheet, unlike a metal that is evaporated straight onto one. The free sheet's edges are moved rigidly, which leaves out the contact's screening of the gap and the mixing of their states. Barriers read from transistors can be far lower. Only pure Fe, Co and Ni have spin, and no charge density wave is looked for, though a contact's free top layer can relax into one. The sheet can shift one thin slab's work function by up to about 0.3 eV.", "definitions": "The electron barrier is the sheet's conduction edge less the Fermi level, and the hole barrier the Fermi level less its valence edge. The spacing is between the two facing planes of atoms. The work of separation parts the two without letting either relax.", "free_sheet": {"structure": "puckered", "lattice_A": [4.163, 4.5], "ionisation_energy_eV": 4.752, "electron_affinity_eV": 3.206}, "values": {"electron_barrier_eV": 0.441, "hole_barrier_eV": 1.104, "work_function_of_slab_underside_eV": 3.62, "vacuum_level_change_on_adding_sheet_eV": 0.189, "rigid_work_of_separation_J_per_m2": 0.521, "spacing_between_outer_planes_A": 3.123}, "cells": [{"contact_thickness": "4 planes", "contact_strains": [0.0359, -0.0302], "area_A2": 74.94, "weight": 0.5, "values": {"electron_barrier_eV": 0.432, "hole_barrier_eV": 1.114, "work_function_of_slab_underside_eV": 3.621, "vacuum_level_change_on_adding_sheet_eV": 0.153, "rigid_work_of_separation_J_per_m2": 0.498, "spacing_between_outer_planes_A": 3.139}, "largest_force_eV_per_A": 0.026, "structure_from_learned_potential": {"cell_A": [[0.0, 9.0, 0.0], [-8.326, -4.5, 0.0], [0.0, 0.0, 28.48]], "symbols": ["Sn", "Sn", "Se", "Se", "Sn", "Sn", "Se", "Se", "Sn", "Sn", "Se", "Se", "Sn", "Sn", "Se", "Se", "Tl", "Tl", "Tl", "Tl", "Tl", "Tl", "Tl", "Tl", "Tl", "Tl", "Tl", "Tl", "Tl", "Tl", "Tl", "Tl", "Tl", "Tl", "Tl", "Tl", "Tl", "Tl", "Tl", "Tl", "Tl", "Tl", "Tl", "Tl"], "positions_A": [[-7.743, 4.046, 18.543], [-5.681, 6.271, 21.48], [-7.762, 4.392, 21.243], [-5.68, 6.622, 18.758], [-7.771, 8.513, 18.57], [-5.681, 10.797, 21.462], [-7.759, 8.899, 21.248], [-5.683, 11.122, 18.736], [-3.605, 4.023, 18.537], [-1.521, 6.287, 21.465], [-3.596, 4.391, 21.231], [-1.507, 6.636, 18.745], [-3.586, 8.531, 18.564], [-1.519, 10.778, 21.478], [-3.599, 8.9, 21.25], [-1.527, 11.11, 18.749], [-0.197, -0.929, 15.357], [-1.384, 2.247, 15.432], [-3.772, -0.268, 15.328], [-6.107, -2.832, 15.459], [-2.557, 5.521, 15.532], [-4.969, 2.897, 15.394], [-7.352, 0.383, 15.411], [-1.982, -0.643, 12.534], [-3.172, 2.572, 12.534], [-5.551, 0.0, 12.534], [-7.93, -2.572, 12.534], [-4.361, 5.786, 12.534], [-6.74, 3.214, 12.534], [-0.793, 5.143, 12.534], [0.0, 0.0, 9.802], [-1.19, 3.214, 9.802], [-3.568, 0.643, 9.802], [-5.947, -1.929, 9.802], [-2.379, 6.429, 9.802], [-4.758, 3.857, 9.802], [-7.137, 1.286, 9.802], [-1.982, -0.643, 7.0], [-3.172, 2.572, 7.0], [-5.551, 0.0, 7.0], [-7.93, -2.572, 7.0], [-4.361, 5.786, 7.0], [-6.74, 3.214, 7.0], [-0.793, 5.143, 7.0]]}, "structure_after_dft": {"cell_A": [[0.0, 9.0, 0.0], [-8.326, -4.5, 0.0], [0.0, 0.0, 28.48]], "symbols": ["Sn", "Sn", "Se", "Se", "Sn", "Sn", "Se", "Se", "Sn", "Sn", "Se", "Se", "Sn", "Sn", "Se", "Se", "Tl", "Tl", "Tl", "Tl", "Tl", "Tl", "Tl", "Tl", "Tl", "Tl", "Tl", "Tl", "Tl", "Tl", "Tl", "Tl", "Tl", "Tl", "Tl", "Tl", "Tl", "Tl", "Tl", "Tl", "Tl", "Tl", "Tl", "Tl"], "positions_A": [[-7.664, 3.975, 18.397], [-5.618, 6.211, 21.315], [-7.702, 4.345, 21.099], [-5.616, 6.566, 18.607], [-7.7, 8.456, 18.367], [-5.623, 10.723, 21.283], [-7.702, 8.849, 21.069], [-5.603, 11.075, 18.578], [-3.509, 3.97, 18.364], [-1.456, 6.214, 21.298], [-3.54, 4.349, 21.072], [-1.44, 6.58, 18.592], [-3.529, 8.457, 18.401], [-1.458, 10.72, 21.302], [-3.538, 8.846, 21.097], [-1.451, 11.06, 18.595], [-0.138, -0.044, 15.2], [-1.288, 3.116, 15.249], [-3.681, 0.606, 15.227], [-6.015, -2.031, 15.249], [-2.448, 6.337, 15.272], [-4.893, 3.793, 15.216], [-7.225, 1.218, 15.288], [-1.982, -0.643, 12.563], [-3.172, 2.572, 12.563], [-5.551, 0.0, 12.563], [-7.93, -2.572, 12.563], [-4.361, 5.786, 12.563], [-6.74, 3.214, 12.563], [-0.793, 5.143, 12.563], [0.0, 0.0, 9.998], [-1.19, 3.214, 9.998], [-3.568, 0.643, 9.998], [-5.947, -1.929, 9.998], [-2.379, 6.429, 9.998], [-4.758, 3.857, 9.998], [-7.137, 1.286, 9.998], [-1.982, -0.643, 7.325], [-3.172, 2.572, 7.325], [-5.551, 0.0, 7.325], [-7.93, -2.572, 7.325], [-4.361, 5.786, 7.325], [-6.74, 3.214, 7.325], [-0.793, 5.143, 7.325]]}}, {"contact_thickness": "5 planes", "contact_strains": [0.0359, -0.0302], "area_A2": 74.94, "weight": 0.5, "values": {"electron_barrier_eV": 0.451, "hole_barrier_eV": 1.094, "work_function_of_slab_underside_eV": 3.62, "vacuum_level_change_on_adding_sheet_eV": 0.225, "rigid_work_of_separation_J_per_m2": 0.543, "spacing_between_outer_planes_A": 3.107}, "largest_force_eV_per_A": 0.028, "structure_from_learned_potential": {"cell_A": [[0.0, 9.0, 0.0], [-8.326, -4.5, 0.0], [0.0, 0.0, 31.282]], "symbols": ["Sn", "Sn", "Se", "Se", "Sn", "Sn", "Se", "Se", "Sn", "Sn", "Se", "Se", "Sn", "Sn", "Se", "Se", "Tl", "Tl", "Tl", "Tl", "Tl", "Tl", "Tl", "Tl", "Tl", "Tl", "Tl", "Tl", "Tl", "Tl", "Tl", "Tl", "Tl", "Tl", "Tl", "Tl", "Tl", "Tl", "Tl", "Tl", "Tl", "Tl", "Tl", "Tl", "Tl", "Tl", "Tl", "Tl", "Tl", "Tl", "Tl"], "positions_A": [[-4.168, -1.205, 21.368], [-2.078, 1.072, 24.281], [-4.157, -0.817, 24.052], [-2.078, 1.406, 21.553], [-4.137, 3.327, 21.347], [-2.077, 5.561, 24.282], [-4.159, 3.682, 24.048], [-2.076, 5.908, 21.557], [0.021, -1.186, 21.36], [2.083, 1.062, 24.282], [0.003, -0.817, 24.052], [2.074, 1.395, 21.549], [-0.005, 3.309, 21.339], [2.083, 5.571, 24.277], [0.008, 3.682, 24.036], [2.097, 5.92, 21.556], [-0.196, -1.014, 18.138], [-1.401, 2.142, 18.21], [-3.786, -0.365, 18.216], [-6.138, -2.988, 18.23], [-2.544, 5.417, 18.264], [-4.954, 2.83, 18.181], [-7.328, 0.277, 18.338], [-1.982, -0.643, 15.344], [-3.172, 2.572, 15.344], [-5.551, 0.0, 15.344], [-7.93, -2.572, 15.344], [-4.361, 5.786, 15.344], [-6.74, 3.214, 15.344], [-0.793, 5.143, 15.344], [0.0, 0.0, 12.566], [-1.19, 3.214, 12.566], [-3.568, 0.643, 12.566], [-5.947, -1.929, 12.566], [-2.379, 6.429, 12.566], [-4.758, 3.857, 12.566], [-7.137, 1.286, 12.566], [-1.982, -0.643, 9.807], [-3.172, 2.572, 9.807], [-5.551, 0.0, 9.807], [-7.93, -2.572, 9.807], [-4.361, 5.786, 9.807], [-6.74, 3.214, 9.807], [-0.793, 5.143, 9.807], [0.0, 0.0, 7.0], [-1.19, 3.214, 7.0], [-3.568, 0.643, 7.0], [-5.947, -1.929, 7.0], [-2.379, 6.429, 7.0], [-4.758, 3.857, 7.0], [-7.137, 1.286, 7.0]]}, "structure_after_dft": {"cell_A": [[0.0, 9.0, 0.0], [-8.326, -4.5, 0.0], [0.0, 0.0, 31.282]], "symbols": ["Sn", "Sn", "Se", "Se", "Sn", "Sn", "Se", "Se", "Sn", "Sn", "Se", "Se", "Sn", "Sn", "Se", "Se", "Tl", "Tl", "Tl", "Tl", "Tl", "Tl", "Tl", "Tl", "Tl", "Tl", "Tl", "Tl", "Tl", "Tl", "Tl", "Tl", "Tl", "Tl", "Tl", "Tl", "Tl", "Tl", "Tl", "Tl", "Tl", "Tl", "Tl", "Tl", "Tl", "Tl", "Tl", "Tl", "Tl", "Tl", "Tl"], "positions_A": [[-4.113, -1.253, 21.182], [-2.033, 1.018, 24.123], [-4.115, -0.849, 23.885], [-2.014, 1.378, 21.408], [-4.073, 3.257, 21.195], [-2.032, 5.504, 24.151], [-4.115, 3.65, 23.9], [-2.033, 5.864, 21.426], [0.06, -1.262, 21.196], [2.13, 1.014, 24.138], [0.05, -0.85, 23.891], [2.138, 1.366, 21.418], [0.078, 3.267, 21.175], [2.128, 5.508, 24.135], [0.046, 3.651, 23.892], [2.141, 5.876, 21.415], [-0.134, -0.255, 18.042], [-1.325, 2.906, 18.067], [-3.69, 0.357, 18.123], [-6.054, -2.272, 18.096], [-2.45, 6.102, 18.097], [-4.892, 3.589, 18.018], [-7.22, 0.979, 18.115], [-1.982, -0.643, 15.296], [-3.172, 2.572, 15.296], [-5.551, 0.0, 15.296], [-7.93, -2.572, 15.296], [-4.361, 5.786, 15.296], [-6.74, 3.214, 15.296], [-0.793, 5.143, 15.296], [0.0, 0.0, 12.644], [-1.19, 3.214, 12.644], [-3.568, 0.643, 12.644], [-5.947, -1.929, 12.644], [-2.379, 6.429, 12.644], [-4.758, 3.857, 12.644], [-7.137, 1.286, 12.644], [-1.982, -0.643, 10.013], [-3.172, 2.572, 10.013], [-5.551, 0.0, 10.013], [-7.93, -2.572, 10.013], [-4.361, 5.786, 10.013], [-6.74, 3.214, 10.013], [-0.793, 5.143, 10.013], [0.0, 0.0, 7.261], [-1.19, 3.214, 7.261], [-3.568, 0.643, 7.261], [-5.947, -1.929, 7.261], [-2.379, 6.429, 7.261], [-4.758, 3.857, 7.261], [-7.137, 1.286, 7.261]]}}], "run_times": ["starting structure from the learned potential PET-MAD, 2 runs (44 to 51 atoms): 19 to 23 s each on 16 vCPUs (Intel Xeon).", "r²SCAN+rVV10 relaxation in our DFT code, 2 runs (44 to 51 atoms): 237 to 271 s each on 16 vCPUs (AMD EPYC).", "r²SCAN+rVV10 single point in our DFT code, 2 runs (44 to 51 atoms): 151 to 380 s each on 16 vCPUs (AMD EPYC, Intel Xeon).", "r²SCAN+rVV10 single points on the whole and its two parts in our DFT code (44 atoms): 65 s on 16 vCPUs (AMD EPYC).", "r²SCAN+rVV10 single points on the whole and its two parts in our DFT code (51 atoms): 78 s on 16 vCPUs (AMD EPYC)."]}